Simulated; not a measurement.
{"formula": "Mg4TiAu5", "space_group": "Pmmm", "property": "relaxed structure and formation energy", "method": {"name": "r²SCAN", "program": "our DFT code", "known_error": "On alloys and other crystals with few anions or none in our tests, it missed measured formation enthalpies by 0.05 eV per atom and volumes by 1.5% on average. Its competing phases and elements may have used any of our builds. Put on one zero, their energies agreed within 0.13 meV per atom in nine of ten, but about one magnetic run in fifty ended in another state."}, "notes": ["A learned potential took the relaxation's first steps, and DFT finished it. No distortion of lower symmetry was looked for, except any that an order of spins or orbitals brings, so the crystal may be unstable against one.", "The values with spin–orbit coupling rest on a further run, with no atom moved and the spins started along c. All the others leave it out. In our tests on six compounds, our DFT code and VASP differed by 0.01 eV per atom on average in the coupling's effect on the formation energy.", "The hull is built from a list of measured and predicted phases of these elements, in the same method. Most of those were relaxed by a learned potential and then loosely by DFT, which in a few left the potential's cell as it was.", "In our tests the cohesive energies of 22 transition metals missed by 0.4 eV per atom on average, and a compound carries its elements' errors in proportion.", "The states at the Fermi level are averaged over about 0.1 eV.", "A label such as Mg1 counts that element's sites, in the structure's order.", "The formation energy is relative to hcp Mg, ω-Ti (lower in r²SCAN than its usual form) and fcc Au.", "Our list of phases has no other structure of this formula, so none was compared.", "r²SCAN can give a metal moments that are too large, or that the real one lacks, and can choose the wrong order."], "caution": "Some of these results are doubtful; see the notes after them.", "values": {"formation_energy_eV_per_atom": -0.571, "energy_above_hull_meV_per_atom": 13, "cohesive_energy_eV_per_atom": 3.44, "band_gap_eV": 0.0, "states_at_fermi_level_per_eV_per_atom": 0.37, "unenhanced_sommerfeld_coefficient_mJ_per_K2_per_mol_of_atoms": 0.87, "density_g_per_cm3": 10.79, "volume_Å3_per_atom": 17.39, "magnetic_order": "antiferromagnetic", "kind_of_order_is_decided_in_this_method": false, "net_moment_μB_per_formula_unit": 0.0, "formation_energy_with_spin_orbit_eV_per_atom": -0.586, "band_gap_with_spin_orbit_eV": 0.0, "states_at_fermi_level_with_spin_orbit_per_eV_per_atom": 0.37, "dimensions_of_bonding": 3, "is_polar": false, "nearest_neighbours_Å": {"Mg–Au": 2.8, "Ti–Au": 2.81}, "neighbours": {"Mg1": "8 Au (2 at 2.80, 4 at 2.84 and 2 at 2.90 Å) and 3 Mg (1 at 3.09 and 2 at 3.20 Å)", "Mg2": "8 Au at 2.80 to 2.85 Å and 6 Mg at 3.18 to 3.38 Å", "Ti": "8 Au (4 at 2.81 and 4 at 2.83 Å) and 3 Ti (1 at 2.89 and 2 at 3.20 Å)", "Au1": "8 Mg at 2.83 Å and 6 Au (2 at 3.20, 2 at 3.22 and 2 at 3.30 Å)", "Au2": "8 Mg at 2.81 Å and 4 Au (2 at 3.20 and 2 at 3.22 Å)", "Au3": "4 Ti at 2.83 Å, 4 Mg at 2.90 Å and 5 Au (1 at 3.05, 2 at 3.20 and 2 at 3.23 Å)", "Au4": "8 Mg (4 at 2.80 and 4 at 2.84 Å) and 5 Au (2 at 3.20, 2 at 3.22 and 1 at 3.30 Å)", "Au5": "4 Mg at 2.80 Å, 4 Ti at 2.81 Å and 5 Au (2 at 3.20, 1 at 3.22 and 2 at 3.23 Å)", "Au6": "8 Mg (4 at 2.84 and 4 at 2.85 Å) and 5 Au (2 at 3.20 and 3 at 3.22 Å)"}, "shortest_distances_of_other_pairs_Å": {"Mg–Ti": 3.39}, "lowest_mixture_of_other_formulas": [{"formula": "MgAu", "space_group": "Pm-3m", "share_of_atoms": 0.8, "formation_energy_eV_per_atom": -0.61, "structure_is_from": "the Materials Project"}, {"formula": "TiAu", "space_group": "Pmma", "share_of_atoms": 0.2, "formation_energy_eV_per_atom": -0.478, "structure_is_from": "the Materials Project"}], "energy_above_that_mixture_meV_per_atom": 13}, "structure": {"cell": {"a": 3.198, "b": 6.441, "c": 16.885}, "sites": [["Mg", "4u", 0, 0.24, 0.2005], ["Mg", "4u", 0, 0.2529, 0.4007], ["Ti", "2m", 0, 0.2753, 0], ["Au", "1d", 0.5, 0, 0.5], ["Au", "1h", 0.5, 0.5, 0.5], ["Au", "2s", 0.5, 0, 0.0904], ["Au", "2s", 0.5, 0, 0.3047], ["Au", "2t", 0.5, 0.5, 0.1071], ["Au", "2t", 0.5, 0.5, 0.298]], "relaxed_in": "r²SCAN", "before_relaxation": {"source": "a calculated one from the Alexandria database", "space_group": "P4/mmm", "cell": {"a": 3.284, "c": 16.605}, "sites": [["Mg", "2g", 0, 0, 0.2], ["Mg", "2g", 0, 0, 0.4006], ["Ti", "1a", 0, 0, 0], ["Au", "1d", 0.5, 0.5, 0.5], ["Au", "2h", 0.5, 0.5, 0.0975], ["Au", "2h", 0.5, 0.5, 0.3013]]}}, "notes_on_the_results": {"notes": ["The crystal's relaxation began in space group P4/mmm with 10 atoms in the primitive cell, and didn't keep that symmetry.", "The magnetic order is undecided, since the lowest states are too close to rank with confidence.", "Against the structure on which the magnetic orders were first compared, the lowest one's relaxation shifts atoms by up to 0.16 Å."]}, "run_times": {"relaxation_and_ground_state": ["The learned potential PET-MAD, first guess at the structure, which DFT may not use (10 atoms): 12 s on 4 vCPUs (AMD EPYC).", "Our DFT code, r²SCAN single point, 5 runs (10 atoms): from 10 s (50 k-points, spin-polarised) to 30 s (484 k-points, spin-polarised) on 4 vCPUs (AMD EPYC), summing to 90 s.", "Our DFT code, r²SCAN single point, 12 runs (spin-polarised): from 15 s (20 atoms, 144 k-points, light settings) to 90 s (40 atoms, 128 k-points) on 16 vCPUs (AMD EPYC), summing to 7.9 min.", "Our DFT code, r²SCAN relaxation, 5 runs (spin-polarised): from 17 s (10 atoms, 256 k-points, 5 steps) to 2.1 min (40 atoms, 128 k-points, 4 steps) on 16 vCPUs (AMD EPYC), summing to 5.6 min.", "Our DFT code, r²SCAN single point with band energies (40 atoms, 128 k-points, bands at 97 k-points, spin-polarised): 3.0 min on 16 vCPUs (AMD EPYC).", "Our DFT code, r²SCAN single point with density of states (40 atoms, 36 k-points, 288-point k-mesh for the density of states, spin-polarised): 1.7 min on 16 vCPUs (AMD EPYC).", "Our DFT code, r²SCAN+SOC single point with density of states (40 atoms, 36 k-points, 288-point k-mesh for the density of states): 6.0 min on 16 vCPUs (AMD EPYC).", "Together these used 6.6 vCPU-hours."]}}